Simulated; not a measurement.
{"formula": "MgAu4Al3", "space_group": "I4/mmm", "property": "orbital make-up of the electronic states", "method": {"name": "r²SCAN, with Löwdin's projections of the states", "program": "our DFT code", "known_error": "In our tests on 61 crystals, our DFT code and VASP agreed within 0.05 eV on a centre and 1 point on a share nine times in ten, but another choice of orbitals often changes a share by 10 to 60% of itself, and typically moves a centre by 0.1 eV, or by 0.3 for an early metal's d and 0.7 for a metal's p."}, "notes": ["Our DFT code projects the states on free atoms' orbitals, made orthogonal by Löwdin's method, and our own script averages over energy, so counts and shares are approximate.", "A shell's centre is the mean energy of the middle 80% of its filled states, over all its element's atoms, and its marks are the means around their 10% and 90% points. Its count includes its share of the bonds, so a formally empty shell has one too.", "Energies are from the Fermi level, and states are counted down to −12 eV, or −17 for Al 3p. A shell may have gaps between its marks, so its centre is a mean and needn't be a level. Weight in a distant band can pull a mark far out, and the centre too.", "Densities of states are of both spins, and are converged to about 5%, except beside narrow peaks and in dips. Those at the Fermi level are averaged over about 0.1 eV, so beside a steep edge they take in its tail.", "These states are calculated without spin–orbit coupling, which would split Au 5d."], "caution": "Some of these results are doubtful; see the notes after them.", "values": {"filled_shells": {"Au 5d": {"electrons_per_atom": 9.6, "centre_eV": -5.9, "lower_mark_eV": -7.4, "upper_mark_eV": -4.2}, "Al 3p": {"electrons_per_atom": 2.6, "centre_eV": -4.83, "lower_mark_eV": -8.9, "upper_mark_eV": -1.0}}, "states_at_the_fermi_level_per_eV_per_atom": 0.25, "mean_states_per_eV_per_atom_in_ranges_from_the_fermi_level": {"−1.5 to 0 eV": 0.25, "−0.3 to 0 eV": 0.26, "0 to 0.3 eV": 0.26, "0 to 1.5 eV": 0.31}, "shares_at_the_fermi_level_percent": {"Al 3p": 34, "Au 5d": 13, "the rest": 53}, "states_at_the_fermi_level_per_eV_per_atom_of_its_element": {"Au 5d": 0.063, "Al 3p": 0.23}}, "structure": {"cell": {"a": 4.466, "c": 13.126}, "sites": [["Mg", "2a", 0, 0, 0], ["Au", "8g", 0, 0.5, 0.1294], ["Al", "2b", 0, 0, 0.5], ["Al", "4e", 0, 0, 0.2506]], "relaxed_in": "r²SCAN", "starting_structure": "a calculated one from the Alexandria database"}, "ground_state": {"method": "r²SCAN", "program": "our DFT code", "energy_above_hull_meV_per_atom": 102, "magnetic_order": "none"}, "notes_on_the_results": {"notes": ["Within 1.5 eV of the Fermi level the density of states, per eV and atom and averaged over about 0.1 eV, is highest (0.36) at +1.35 eV. Within 1.5 eV of the Fermi level it is lowest (0.23) at −1.15 eV.", "The rest of the states lies in shells that aren't named, such as most elements' outer s, or in no orbital, as between the atoms. At the Fermi level it is so large that the named shells are a poor description. Most metals' empty p shells aren't projected on, so their neighbours' counts and shares take in part of that weight."]}, "run_times": {"this_property": ["Our DFT code, r²SCAN single point with density of states (8 atoms, 9×9×9 k-mesh, 16×16×16 k-mesh for the density of states): 9 s on 16 vCPUs (AMD EPYC)."]}}